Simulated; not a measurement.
{"material": "amorphous Si₀.₈Al₀.₂O₁.₉ on 4H-SiC", "family": "amorphous insulators on GaN and silicon carbide", "design": {"channel": "4H-SiC", "host": "Si", "guest": "Al", "share": 0.2, "nitrogen": 0}, "what": "one cell of amorphous Si₀.₈Al₀.₂O₁.₉", "formula": "Al8O76Si32", "method": "Quenched from the melt with the learned potential PET-MAD, which also gave the vibrations, and relaxed with its cell in r²SCAN (our DFT code). The gap with vibrations is from one snapshot, so its difference from the gap at rest is noisy. A gap is at Γ. It passes over one filled level for every 20 anions, and up to as many empty ones that are spread over fewer than ten atoms. The optical permittivity is from r²SCAN in VASP.", "check_against_measurements": {"summary": "Barriers for holes were compared with 18 photoemission values from three groups, mostly of simple oxides on GaN. A change of insulator within one group's values was 0.63 eV off, against 1.03 eV for predicting no change, but among the metal oxides alone it was hardly better than predicting no change. Barriers for electrons failed the same check (1.6 eV off, no better than no change), and oxynitrides, the interface's own dipole and the other properties are unchecked.", "properties": {"barrier for holes": {"bar": "missed, with an error in a change of 0.63 eV, where 0.5 was allowed and predicting no change gives 1.03", "least_change_taken_as_resolved": "0.65 eV"}}, "failed": {"barrier for electrons": "an error in a change of 1.63 eV, against a bar of 0.50 and 1.60 for predicting no change"}}, "known_limit": "Against 12 measured cases on GaN and SiC, ten of this method's conduction edges were within about 0.8 eV, as often high as low. MgO's was about 3 eV too low, and that of an oxide of Al and Ti 1.5 eV too high. So a change in the barrier for electrons between insulators was no better than predicting none.", "caveats": ["By our own rule, a cell is partly crystallised if its cations' strongest Bragg peak is over half a perfect crystal's. Glassy ones have 0.15 to 0.4 of it, and some lie between.", "The hybrid's gaps of these glasses can miss those of real films by about 2 eV either way. Silica's is 9.9 eV against a measured 8.9 (Afanas'ev and Stesmans, 2000), and MgO's barriers on GaN are 2.3 eV for holes and 0.1 for electrons, against a measured 1.2 and 2.8 (Supardan and colleagues, 2019)."], "quench_ps": 13.8, "partly_crystallised": false, "density_g_cm3": 2.505, "optical_permittivity_zz": 2.323, "gap_ev": {"r2scan": 5.561, "hse06": 6.7, "dielectric_dependent_pbe0": 9.377, "dielectric_dependent_pbe0_with_vibrations": 8.95}, "cations": {"Al": {"anions_around": 4.25, "median_bond_angstrom": 1.767}, "Si": {"anions_around": 4.0, "median_bond_angstrom": 1.616}}, "largest_force_left_ev_angstrom": 0.037, "structure_from_learned_potential": {"lattice_angstrom": [[11.584, 0.0, 0.0], [0.0, 11.584, 0.0], [0.0, 0.0, 11.584]], "sites_fractional": [["Al", 0.6967, 0.4249, 0.9549], ["O", 0.5029, 0.1904, 0.0177], ["O", 0.7879, 0.5854, 0.2463], ["O", 0.4422, 0.4398, 0.6329], ["O", 0.7835, 0.4904, 0.8156], ["O", 0.1552, 0.9279, 0.853], ["Si", 0.8668, 0.9883, 0.1577], ["Al", 0.4746, 0.3179, 0.105], ["O", 0.2502, 0.5585, 0.6446], ["Si", 0.6511, 0.0431, 0.3202], ["O", 0.1933, 0.5208, 0.9763], ["O", 0.9118, 0.2833, 0.3077], ["Si", 0.5946, 0.177, 0.9066], ["Si", 0.1686, 0.8146, 0.9339], ["O", 0.2551, 0.1598, 0.3589], ["O", 0.4634, 0.3787, 0.2573], ["O", 0.6615, 0.2952, 0.885], ["Si", 0.1018, 0.8726, 0.1937], ["O", 0.9537, 0.1178, 0.5858], ["O", 0.6416, 0.5472, 0.6365], ["Si", 0.4497, 0.524, 0.2814], ["Al", 0.9183, 0.4496, 0.741], ["O", 0.8564, 0.4773, 0.4304], ["O", 0.2877, 0.7888, 0.6451], ["Al", 0.5794, 0.6177, 0.5156], ["Si", 0.0821, 0.5681, 0.907], ["O", 0.977, 0.5449, 0.9966], ["O", 0.7563, 0.9992, 0.2396], ["O", 0.8763, 0.5817, 0.649], ["O", 0.1071, 0.2068, 0.2016], ["O", 0.6925, 0.9087, 0.6281], ["O", 0.9748, 0.3055, 0.9937], ["O", 0.9114, 0.1186, 0.1253], ["O", 0.118, 0.3458, 0.3766], ["Si", 0.4439, 0.1058, 0.6875], ["Si", 0.3597, 0.5093, 0.7181], ["O", 0.3185, 0.5726, 0.2597], ["O", 0.2422, 0.6765, 0.4468], ["O", 0.3154, 0.3495, 0.4724], ["Si", 0.0416, 0.313, 0.2651], ["Si", 0.3187, 0.4634, 0.9642], ["O", 0.921, 0.6814, 0.4362], ["Si", 0.215, 0.1193, 0.2299], ["O", 0.4991, 0.7372, 0.5764], ["O", 0.4215, 0.627, 0.7605], ["O", 0.0241, 0.4221, 0.1798], ["Si", 0.4328, 0.8346, 0.941], ["Al", 0.4258, 0.8933, 0.3688], ["O", 0.7278, 0.7197, 0.7584], ["O", 0.3233, 0.1309, 0.1464], ["Al", 0.3795, 0.0939, 0.0125], ["Si", 0.7979, 0.0084, 0.9191], ["Si", 0.2111, 0.264, 0.4416], ["Si", 0.4353, 0.7498, 0.6977], ["O", 0.2884, 0.1163, 0.8972], ["Si", 0.532, 0.6167, 0.0406], ["O", 0.5968, 0.1649, 0.2789], ["O", 0.7012, 0.3758, 0.3089], ["Si", 0.1629, 0.0684, 0.872], ["Si", 0.7423, 0.587, 0.7182], ["Si", 0.0875, 0.1065, 0.6227], ["O", 0.4158, 0.5577, 0.9956], ["Si", 0.7811, 0.8402, 0.7089], ["O", 0.1052, 0.1258, 0.7586], ["O", 0.6474, 0.5689, 0.9825], ["O", 0.9667, 0.9063, 0.2152], ["O", 0.4955, 0.5483, 0.4085], ["O", 0.899, 0.3136, 0.6897], ["O", 0.3033, 0.7792, 0.9421], ["O", 0.1419, 0.9781, 0.5897], ["O", 0.744, 0.1317, 0.6591], ["O", 0.539, 0.2979, 0.4837], ["O", 0.1176, 0.8474, 0.0584], ["O", 0.1558, 0.2067, 0.5548], ["O", 0.3732, 0.783, 0.2905], ["O", 0.608, 0.3856, 0.0892], ["Si", 0.82, 0.3513, 0.3874], ["O", 0.5091, 0.1361, 0.8043], ["O", 0.5187, 0.7526, 0.0154], ["Si", 0.8503, 0.2111, 0.6111], ["Si", 0.9414, 0.6911, 0.5734], ["O", 0.3432, 0.0069, 0.6927], ["O", 0.8085, 0.4271, 0.0722], ["O", 0.5345, 0.0579, 0.5934], ["O", 0.5497, 0.9491, 0.3235], ["O", 0.8922, 0.8066, 0.6312], ["O", 0.5431, 0.58, 0.1837], ["O", 0.7028, 0.6605, 0.4447], ["O", 0.8825, 0.1187, 0.9018], ["O", 0.1762, 0.984, 0.2362], ["O", 0.6709, 0.0629, 0.9311], ["O", 0.47, 0.8364, 0.8003], ["O", 0.3428, 0.3568, 0.0465], ["O", 0.0876, 0.1026, 0.985], ["Si", 0.2739, 0.9345, 0.5971], ["Si", 0.8122, 0.6049, 0.3817], ["O", 0.1501, 0.755, 0.2576], ["O", 0.7071, 0.0509, 0.4489], ["O", 0.3351, 0.9349, 0.4755], ["O", 0.8296, 0.9342, 0.0337], ["Si", 0.9655, 0.1657, 0.0041], ["O", 0.4359, 0.958, 0.9973], ["Si", 0.6714, 0.0388, 0.582], ["Si", 0.4258, 0.3258, 0.555], ["Si", 0.211, 0.6734, 0.5799], ["Al", 0.5713, 0.2971, 0.3406], ["O", 0.0483, 0.4962, 0.7934], ["O", 0.7964, 0.2689, 0.495], ["O", 0.8171, 0.921, 0.8139], ["O", 0.3293, 0.4309, 0.8271], ["Al", 0.7016, 0.4779, 0.1796], ["O", 0.0988, 0.705, 0.8804], ["O", 0.0771, 0.6915, 0.602], ["Si", 0.2674, 0.6965, 0.3096], ["Si", 0.9487, 0.4262, 0.0625], ["O", 0.3862, 0.2211, 0.6379]]}, "structure_after_r2scan": {"lattice_angstrom": [[11.813, 0.179, -0.015], [0.179, 11.313, 0.105], [-0.015, 0.105, 11.565]], "sites_fractional": [["Al", 0.6911, 0.4181, 0.9495], ["O", 0.5042, 0.1822, 0.0207], ["O", 0.7793, 0.5855, 0.2477], ["O", 0.4391, 0.4493, 0.6186], ["O", 0.7846, 0.4818, 0.8139], ["O", 0.1525, 0.9343, 0.8503], ["Si", 0.8702, 0.9784, 0.1662], ["Al", 0.4846, 0.3131, 0.1056], ["O", 0.2456, 0.5634, 0.6627], ["Si", 0.6599, 0.0223, 0.3359], ["O", 0.1894, 0.5029, 0.9669], ["O", 0.9181, 0.2812, 0.3178], ["Si", 0.5898, 0.1683, 0.9064], ["Si", 0.1729, 0.815, 0.9277], ["O", 0.2467, 0.1633, 0.3591], ["O", 0.4743, 0.3733, 0.2556], ["O", 0.6555, 0.2871, 0.8824], ["Si", 0.1107, 0.8701, 0.1918], ["O", 0.9533, 0.1159, 0.5822], ["O", 0.6409, 0.5592, 0.6388], ["Si", 0.4596, 0.5217, 0.2766], ["Al", 0.9185, 0.4456, 0.7405], ["O", 0.8467, 0.4763, 0.4339], ["O", 0.2857, 0.7938, 0.641], ["Al", 0.5837, 0.6202, 0.5099], ["Si", 0.0822, 0.565, 0.9006], ["O", 0.9769, 0.5518, 0.9894], ["O", 0.767, 0.9819, 0.2559], ["O", 0.8742, 0.5803, 0.6474], ["O", 0.1059, 0.2174, 0.1972], ["O", 0.686, 0.9074, 0.6504], ["O", 0.9625, 0.3087, 0.9991], ["O", 0.9118, 0.1128, 0.1348], ["O", 0.1175, 0.3619, 0.3698], ["Si", 0.4407, 0.11, 0.6878], ["Si", 0.366, 0.5134, 0.716], ["O", 0.329, 0.5695, 0.2617], ["O", 0.246, 0.6644, 0.4538], ["O", 0.3135, 0.355, 0.4635], ["Si", 0.0383, 0.3216, 0.265], ["Si", 0.3207, 0.463, 0.9645], ["O", 0.917, 0.6807, 0.4335], ["Si", 0.2121, 0.1236, 0.229], ["O", 0.4919, 0.7544, 0.5539], ["O", 0.432, 0.6327, 0.743], ["O", 0.0047, 0.4332, 0.1813], ["Si", 0.4302, 0.8392, 0.9254], ["Al", 0.4544, 0.8608, 0.4159], ["O", 0.7382, 0.7171, 0.7725], ["O", 0.3185, 0.1317, 0.146], ["Al", 0.3719, 0.1018, 0.0099], ["Si", 0.7976, 0.0042, 0.9249], ["Si", 0.2073, 0.274, 0.4375], ["Si", 0.4316, 0.7603, 0.6832], ["O", 0.2759, 0.1301, 0.8991], ["Si", 0.521, 0.6146, 0.0278], ["O", 0.6021, 0.1461, 0.288], ["O", 0.704, 0.3667, 0.3064], ["Si", 0.1563, 0.0773, 0.8712], ["Si", 0.7433, 0.5866, 0.7207], ["Si", 0.085, 0.1166, 0.6193], ["O", 0.395, 0.5714, 0.0066], ["Si", 0.7863, 0.8393, 0.7195], ["O", 0.0997, 0.1363, 0.7555], ["O", 0.6157, 0.5545, 0.949], ["O", 0.9751, 0.8923, 0.2123], ["O", 0.5117, 0.5467, 0.4007], ["O", 0.8988, 0.3097, 0.6874], ["O", 0.3063, 0.7801, 0.9209], ["O", 0.1446, 0.9882, 0.5834], ["O", 0.746, 0.1298, 0.6679], ["O", 0.5358, 0.2954, 0.4811], ["O", 0.1324, 0.8423, 0.0573], ["O", 0.1481, 0.2224, 0.5525], ["O", 0.3892, 0.7742, 0.3176], ["O", 0.6162, 0.3763, 0.0891], ["Si", 0.819, 0.3476, 0.3894], ["O", 0.499, 0.1363, 0.8082], ["O", 0.5169, 0.7545, 0.0012], ["Si", 0.8479, 0.2069, 0.6127], ["Si", 0.9383, 0.6914, 0.5706], ["O", 0.3393, 0.015, 0.6922], ["O", 0.8009, 0.4463, 0.0634], ["O", 0.5362, 0.0632, 0.5987], ["O", 0.5686, 0.9224, 0.3543], ["O", 0.8865, 0.8084, 0.6288], ["O", 0.547, 0.5758, 0.1716], ["O", 0.7027, 0.672, 0.4449], ["O", 0.8711, 0.1223, 0.9136], ["O", 0.1696, 0.989, 0.233], ["O", 0.667, 0.0489, 0.9236], ["O", 0.4704, 0.8443, 0.785], ["O", 0.3547, 0.3547, 0.0472], ["O", 0.0787, 0.1042, 0.9839], ["Si", 0.2748, 0.9458, 0.5927], ["Si", 0.8077, 0.6085, 0.3813], ["O", 0.168, 0.7559, 0.2614], ["O", 0.7155, 0.0428, 0.4633], ["O", 0.3454, 0.9426, 0.4782], ["O", 0.8265, 0.9301, 0.0428], ["Si", 0.9581, 0.1653, 0.0117], ["O", 0.4259, 0.9626, 0.9842], ["Si", 0.6713, 0.0385, 0.5937], ["Si", 0.4225, 0.3302, 0.5464], ["Si", 0.2062, 0.6743, 0.5838], ["Al", 0.5791, 0.2847, 0.3419], ["O", 0.0453, 0.4938, 0.7887], ["O", 0.7891, 0.2648, 0.4968], ["O", 0.8325, 0.918, 0.8211], ["O", 0.3522, 0.4345, 0.8299], ["Al", 0.6994, 0.4752, 0.1805], ["O", 0.1052, 0.7043, 0.8756], ["O", 0.0731, 0.6943, 0.5964], ["Si", 0.281, 0.6944, 0.3193], ["Si", 0.9386, 0.4364, 0.0594], ["O", 0.3832, 0.2297, 0.6366]]}, "run_times": ["r²SCAN and HSE06 on the channel's crystal in our DFT code (8 atoms): 8 s on 16 vCPUs (Intel Xeon).", "melt, quench and vibrations of the glass with PET-MAD, 6 runs (116 atoms): 2,184 to 2,346 s each on 4 vCPUs (AMD EPYC).", "r²SCAN relaxation of the glass in our DFT code, 6 runs (116 atoms): 107 to 225 s each on 16 vCPUs (AMD EPYC, Intel Xeon).", "levels of the glass in our DFT code, once with HSE06 and twice with dielectric-dependent PBE0, 6 runs (116 atoms): 189 to 423 s each on 16 vCPUs (AMD EPYC).", "melt and quench of the insulator on the channel with PET-MAD, 10 runs (296 atoms): 712 to 4,034 s each on 16 vCPUs (AMD EPYC, Intel Xeon).", "r²SCAN relaxation of the stack in our DFT code, 10 runs (392 atoms): 170 to 347 s each on 16 vCPUs (AMD EPYC, Intel Xeon)."]}